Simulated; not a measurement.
{"formula": "CsHgF6", "space_group": "C2/m", "property": "orbital make-up of the electronic states", "method": {"name": "r²SCAN, with Löwdin's projections of the states", "program": "our DFT code", "known_error": "In our tests on 61 crystals, our DFT code and VASP agreed within 0.05 eV on a centre and 1 point on a share nine times in ten, but another choice of orbitals often changes a share by 10 to 60% of itself, and typically moves a centre by 0.1 eV, or by 0.3 for an early metal's d and 0.7 for a metal's p."}, "notes": ["Our DFT code projects the states on free atoms' orbitals, made orthogonal by Löwdin's method, and our own script averages over energy, so counts and shares are approximate.", "A shell's centre is the mean energy of the middle 80% of its filled states, over all its element's atoms, and its marks are the means around their 10% and 90% points. Its count includes its share of the bonds, so a formally empty shell has one too.", "What a shell has below the lowest energy that is counted, as in the 2s bands of N, O and F, is left out, so its count can be short.", "Energies are from the valence-band top, and states are counted down to −12 eV, or −17 for Cs 5p and Hg 5d. A shell may have gaps between its marks, so its centre is a mean and needn't be a level. Weight in a distant band can pull a mark far out, and the centre too.", "The shares of the highest filled and the lowest empty state are means over any states that are degenerate with them. Those within 0.3 eV can differ, since a flatter band nearby can outweigh that state.", "The rest of the states lies in shells that aren't named, such as most elements' outer s, or in no orbital, as between the atoms. Most metals' empty p shells aren't projected on, so their neighbours' counts and shares take in part of that weight.", "The empty d shell of Cs isn't projected on, so the other atoms' shares take in part of that weight.", "These states are calculated without spin–orbit coupling, which would split Cs 5p and Hg 5d.", "The remaining notes are on the crystal's structure and ground state.", "r²SCAN can choose the wrong magnetic order, or give one to a crystal that really has none."], "caution": "The crystal's structure or ground state is in some doubt; see the notes after the results.", "structure": {"cell": {"a": 9.315, "b": 6.014, "c": 6.617, "beta": 120.87}, "sites": [["Cs", "2a", 0, 0, 0], ["Hg", "2d", 0, 0.5, 0.5], ["F", "4i", 0.3483, 0, 0.6132], ["F", "8j", 0.1418, 0.2672, 0.7433]], "relaxed_in": "r²SCAN", "starting_structure": "a calculated one from the Alexandria database"}, "values": {"filled_shells": {"Cs 5p": {"electrons_per_atom": 6.0, "centre_eV": -4.45, "lower_mark_eV": -4.6, "upper_mark_eV": -3.5}, "Hg 5d": {"electrons_per_atom": 8.9, "centre_eV": -7.13, "lower_mark_eV": -8.1, "upper_mark_eV": -3.7}, "F 2p": {"electrons_per_atom": 5.5, "centre_eV": -2.15, "lower_mark_eV": -5.0, "upper_mark_eV": -1.2}}, "shares_within_0.3_eV_of_the_valence_band_top_percent": {"F 2p": 74, "Hg 5d": 25, "the rest": 1}, "shares_within_0.3_eV_of_the_conduction_band_bottom_percent": {"F 2p": 69, "Hg 5d": 29, "the rest": 2}, "shares_of_the_highest_filled_state_percent": {"F 2p": 74, "Hg 5d": 25, "the rest": 2}, "shares_of_the_lowest_empty_state_percent": {"F 2p": 68, "Hg 5d": 29, "the rest": 3}}, "ground_state": {"method": "r²SCAN", "program": "our DFT code", "energy_above_hull_meV_per_atom": 54, "magnetic_order": "antiferromagnetic"}, "notes_on_the_results": {"notes": ["The highest energy at which Cs 5p holds most of the states is −4.09 eV, and the next band begins 0.15 eV above that.", "The remaining notes are on the crystal's structure and ground state.", "In r²SCAN, a gap as narrow as this crystal's is often half the real one, or less."]}, "run_times": {"this_property": ["Our DFT code, r²SCAN single point with density of states (16 atoms, 120 k-points, 630-point k-mesh for the density of states, spin-polarised): 3.3 min on 16 vCPUs (Intel Xeon)."]}}